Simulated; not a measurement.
{"formula": "CrNbSe4S", "space_group": "P2_1/m", "property": "orbital make-up of the electronic states", "method": {"name": "r²SCAN+rVV10, with Löwdin's projections of the states", "program": "our DFT code", "known_error": "In our tests on 61 crystals, our DFT code and VASP agreed within 0.05 eV on a centre and 1 point on a share nine times in ten, but another choice of orbitals often changes a share by 10 to 60% of itself, and typically moves a centre by 0.1 eV, or by 0.3 for an early metal's d and 0.7 for a metal's p."}, "notes": ["Our DFT code projects the states on free atoms' orbitals, made orthogonal by Löwdin's method, and our own script averages over energy, so counts and shares are approximate.", "A shell's centre is the mean energy of the middle 80% of its filled states, over all its element's atoms, and its marks are the means around their 10% and 90% points. Its count includes its share of the bonds, so a formally empty shell has one too.", "Energies are from the Fermi level, and states are counted down to −17 eV. A shell may have gaps between its marks, so its centre is a mean and needn't be a level. Weight in a distant band can pull a mark far out, and the centre too.", "Densities of states are of both spins, and are converged to about 5%, except beside narrow peaks and in dips. Those at the Fermi level are averaged over about 0.1 eV, so beside a steep edge they take in its tail.", "The rest of the states lies in shells that aren't named, such as most elements' outer s, or in no orbital, as between the atoms. Most metals' empty p shells aren't projected on, so their neighbours' counts and shares take in part of that weight.", "These states are calculated without spin–orbit coupling, which would split Se 4p.", "The remaining notes are on the crystal's structure and ground state.", "Without a U, r²SCAN+rVV10 can turn an insulating sulfide or selenide with moments into a metal, as r²SCAN did GaV₄S₈ in our tests, though most such metals had no gap in HSE06 either.", "r²SCAN+rVV10 can give a metal moments that are too large, or that the real one lacks, and can choose the wrong order."], "caution": "The crystal's structure or ground state is in some doubt; see the notes after the results.", "values": {"filled_shells": {"Cr 3d": {"electrons_per_atom": 4.8, "centre_eV": -2.07, "lower_mark_eV": -5.0, "upper_mark_eV": -0.7}, "Nb 4d": {"electrons_per_atom": 4.0, "centre_eV": null, "lower_mark_eV": null, "upper_mark_eV": -1.2}, "Se 4p": {"electrons_per_atom": 4.3, "centre_eV": -3.22, "lower_mark_eV": -5.7, "upper_mark_eV": -1.0}, "S 3p": {"electrons_per_atom": 4.5, "centre_eV": -4.15, "lower_mark_eV": -6.1, "upper_mark_eV": -1.8}}, "states_at_the_fermi_level_per_eV_per_atom": 0.26, "mean_states_per_eV_per_atom_in_ranges_from_the_fermi_level": {"−1.5 to 0 eV": 0.53, "−0.3 to 0 eV": 0.26, "0 to 0.3 eV": 0.19, "0 to 1.5 eV": 0.32}, "shares_at_the_fermi_level_percent": {"Se 4p": 52, "Nb 4d": 28, "Cr 3d": 12, "S 3p": 4, "the rest": 4}, "states_at_the_fermi_level_per_eV_per_atom_of_its_element": {"Cr 3d": 0.22, "Nb 4d": 0.5, "Se 4p": 0.23, "S 3p": 0.076}}, "structure": {"cell": {"a": 9.131, "b": 3.5, "c": 10.192, "beta": 115.61}, "sites": [["Cr", "2e", 0.0734, 0.25, 0.387], ["Nb", "2e", 0.7787, 0.25, 0.8745], ["Se", "2e", 0.1381, 0.25, 0.6505], ["Se", "2e", 0.324, 0.25, 0.9855], ["Se", "2e", 0.4609, 0.25, 0.2429], ["Se", "2e", 0.72, 0.25, 0.5886], ["S", "2e", 0.0247, 0.25, 0.1335]], "relaxed_in": "r²SCAN+rVV10", "starting_structure": "a calculated one, made by putting other elements into a structure from the Materials Project or the Crystallography Open Database and relaxing it with the learned potential PET-OMat"}, "ground_state": {"method": "r²SCAN+rVV10", "program": "our DFT code", "energy_above_hull_meV_per_atom": 0, "magnetic_order": "ferromagnetic", "kind_of_order_is_decided_in_this_method": false}, "notes_on_the_results": {"notes": ["Part of Nb 4d lies far down, among the s bands, which pull its lower mark down to −9.8 eV, and can pull its centre too, which comes out at −3.74 eV, so neither is given as a value.", "Within 1.5 eV of the Fermi level the density of states, per eV and atom and averaged over about 0.1 eV, is highest (0.83) at +1.45 eV. Within 1.5 eV of the Fermi level it is lowest (0.13) at +0.70 eV.", "The remaining notes are on the crystal's structure and ground state.", "The magnetic order is undecided, since the lowest states are too close to rank with confidence."]}, "run_times": {"this_property": ["Our DFT code, r²SCAN+rVV10 single point with density of states (14 atoms, 200 k-points, 1,064-point k-mesh for the density of states, spin-polarised): 1.9 min on 16 vCPUs (AMD EPYC)."]}}